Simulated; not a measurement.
{"title": "SiH₂Cl₂(g) → SiH₂Cl* + Cl*, at two neighbouring rebonded atoms at a step's foot (bare Si and bare Ge) on otherwise H-covered Si(001)-2×1 with rebonded SB steps", "sort": "dissociative adsorption", "process": "epitaxy on Si from the vapour, or its doping, pretreatment or contamination", "equation": "SiH₂Cl₂(g) → SiH₂Cl* + Cl*", "surface": "H-covered Si(001)-2×1 with rebonded SB steps: a strip of the top layer, three dimers long, that repeats every eight surface spacings. The steps cross its dimer rows, and the lower terrace's first atoms are bonded to their edges. Each dangling bond bears H, except at the reacting site. The site is two neighbouring rebonded atoms at a step's foot (Si and Ge), which are bare. What it costs to uncover a site isn't counted. In the equation, * marks a group on the surface.", "molecules": ["dichlorosilane"], "series": [{"series": "dissociative adsorption, as the face changes (reaction: SiH₂Cl₂(g) → SiH₂Cl* + Cl*; crystal: Si; cover of the other sites: H; site's atoms: Si and Ge)", "what_changes": "the face", "here": "(001)-2×1 with rebonded SB steps, at two neighbouring rebonded atoms at a step's foot (bare Si and bare Ge)"}, {"series": "dissociative adsorption, as the site's atoms change (reaction: SiH₂Cl₂(g) → SiH₂Cl* + Cl*; crystal: Si; face: (001)-2×1 with rebonded SB steps; cover of the other sites: H; site: two neighbouring rebonded atoms at a step's foot)", "what_changes": "the site's atoms", "here": "at two neighbouring rebonded atoms at a step's foot (bare Si and bare Ge)"}, {"series": "dissociative adsorption, as the reaction changes (crystal: Si; face: (001)-2×1 with rebonded SB steps; cover of the other sites: H; at two neighbouring rebonded atoms at a step's foot (bare Si and bare Ge))", "what_changes": "the reaction", "here": "SiH₂Cl₂(g) → SiH₂Cl* + Cl*"}], "method": {"slab": "The slab has 7 atomic layers, and was built at the bulk's r²SCAN+rVV10 lattice constants. Its lowest two layers are held, as is the underside's ending of H. The top's reconstruction and cover were chosen, and weren't tested against others. For this record DFT relaxed all but the 128 held atoms of the slab's 294 (GeSi₂₀₃H₉₀), in a periodic cell of 15.37 by 30.75 Å at 90° (4.73 nm²) that is 25 Å high.", "dft": "Plane-wave PAW DFT in our DFT code, with a cutoff of 510 eV (around which the plane waves fade out), the single k-point (0.25, 0.25), Gaussian smearing of 0.02 eV and a dipole correction. Each gas is one molecule in a box, at the same cutoff. Structures were converged on r²SCAN+rVV10's own forces, to 0.03 eV/Å unless a doubt says otherwise, by our optimiser, in which a learned potential only chooses the next point. Each energy is then a single point with a search for lower electronic states, magnetic ones included. The values in HSE06-D3(BJ), rev-vdW-DF2 and RPBE are such single points on r²SCAN+rVV10's structures, and not those methods' own minima or saddles. RPBE has no dispersion term, so can put a state that dispersion binds, as it does a large adsorbed molecule, far too high.", "search": "Paths were searched with the potential PET-MAD (PET-MAD-S 1.6, learned from r²SCAN without spin), with D3(BJ) added. From 2 choices of reacting atoms it relaxed 108 poses with the bonds half made, tried to climb from 18 of them to saddles, and drove the bonds from 10 other starts, and found 9 paths, repeats included. The choices were of these sorts: SiH₂Cl goes to the Si atom and Cl to the Ge atom; SiH₂Cl goes to the Ge atom and Cl to the Si atom. 4 of the lowest paths were then tried in DFT. The record gives one that runs downhill from the gas if there is one, and otherwise the lowest, preferring those without side reactions. Each saddle has a negative curvature in DFT, and was followed down on both sides. A lower path, or another reaction altogether, may exist. Any barrier between the gas and the path's start wasn't searched for in DFT.", "zero_point_terms": "They are harmonic, from the vibrations of 12 atoms at and around the reacting bonds, with all the others held. Each is for r²SCAN+rVV10's own states, and needn't suit a method whose value is between others."}, "known_errors": ["This sort of step missed our check against measurements. Against 3 measured activation energies of hydrides' and HCl's sticking on Si(001) and Ge(001), with zero-point terms added and the lowest of our mechanisms for each, r²SCAN+rVV10 was off by 0.33 eV on average (98% of their mean size), and too low in each. On the same structures the error was 0.26 eV (77%) in HSE06-D3(BJ), 0.21 eV (62%) in rev-vdW-DF2, 0.19 eV (57%) in RPBE. An apparent activation energy of sticking is only a rough measure of the saddle's energy from the gas.", "In 94 random steps of this kind, a second search with two to four times the tries found a path more than 0.1 eV lower, or one with no barrier, in 6, where barriers averaged 1.0 eV. Six slower ones hadn't ended, and neither search can find a mechanism that wasn't among its routes.", "On our structures, mostly of non-metals, VASP's single points repeated 133 of r²SCAN+rVV10's barriers to 0.008 eV on average (1% of their mean size), and 159 reaction energies to 0.012 eV (1%). A finer k-mesh moved such values by under 0.01 eV on average (under 1%), and by 0.17 eV at most.", "Energies are electronic ones, extrapolated to no smearing, with no zero-point, thermal or entropy terms and no spin–orbit coupling. They hold for this slab and coverage, and the slab's size wasn't varied for this case."], "doubts": ["Some of these results are doubtful; see the notes after them."], "reacting_bonds": {"site_and_mechanism": "SiH₂Cl goes to the Ge atom and Cl to the Si atom", "bonds_to_form": ["Si295–Ge24", "Cl296–Si23"], "bonds_to_break": ["Si295–Cl296"]}, "outcome": "One saddle was found on the path.", "values": [{"quantity": "barrier", "definition": "The energy of the saddle less that of the path's start.", "eV": {"r²SCAN+rVV10": 0.07, "HSE06-D3(BJ)": 0.04, "rev-vdW-DF2": 0.12, "RPBE": 0.15}, "agreement": "The slab's 3 methods with dispersion span 0.08 eV.", "zero_point_term_to_add_eV": {"r²SCAN+rVV10": -0.01}}, {"quantity": "saddle's energy from the gas", "definition": "The energy of the saddle less that of the reactants apart. It's negative where the saddle lies below the gas's level.", "eV": {"r²SCAN+rVV10": -0.37, "HSE06-D3(BJ)": -0.58, "rev-vdW-DF2": -0.54, "RPBE": 0.15}, "agreement": "The slab's 3 methods with dispersion agree on the sign, and span 0.21 eV, or 57% of r²SCAN+rVV10's value. RPBE, without dispersion, has the opposite sign to r²SCAN+rVV10.", "zero_point_term_to_add_eV": {"r²SCAN+rVV10": -0.01}}, {"quantity": "reverse barrier", "definition": "The energy of the saddle less that of the path's end.", "eV": {"r²SCAN+rVV10": 1.97, "HSE06-D3(BJ)": 1.98, "rev-vdW-DF2": 1.76, "RPBE": 1.83}, "agreement": "The slab's 3 methods with dispersion span 0.22 eV, or 11% of r²SCAN+rVV10's value.", "zero_point_term_to_add_eV": {"r²SCAN+rVV10": -0.03}}, {"quantity": "adsorption energy", "definition": "The energy of the path's start less that of the reactants apart. It's negative where the gas binds, before it reacts. Only places near the reacting sites were searched.", "eV": {"r²SCAN+rVV10": -0.44, "HSE06-D3(BJ)": -0.62, "rev-vdW-DF2": -0.66, "RPBE": 0.0}, "agreement": "The slab's 3 methods with dispersion agree on the sign, and span 0.22 eV, or 50% of r²SCAN+rVV10's value.", "zero_point_term_to_add_eV": {"r²SCAN+rVV10": 0.01}}, {"quantity": "reaction energy", "definition": "The energy of the path's end less that of the reactants apart. It's negative where the step releases energy. The product is the minimum in which this path ends, and may not be the lowest.", "eV": {"r²SCAN+rVV10": -2.34, "HSE06-D3(BJ)": -2.56, "rev-vdW-DF2": -2.3, "RPBE": -1.68}, "agreement": "The slab's 3 methods with dispersion agree on the sign, and span 0.26 eV, or 11% of r²SCAN+rVV10's value. RPBE, without dispersion, has the same sign as r²SCAN+rVV10.", "zero_point_term_to_add_eV": {"r²SCAN+rVV10": 0.02}}], "rate_constants": {"about": "log₁₀ of rates in s⁻¹ over one saddle at one site, by harmonic transition-state theory. Each takes its method's energies, and r²SCAN+rVV10's quantum vibrations of the atoms that the zero-point terms cover, with those under 50 cm⁻¹ raised to that. The spread is that of the methods with dispersion. It isn't the whole error, since tunnelling, other paths, anharmonic motion and the other atoms' entropy are left out. None is given where a barrier is too low for the theory, or from a molecule that the method binds by under 3kT. They haven't been checked against measurements, and aren't rates of growth or etching.", "tables": [{"of": "From the gas over the saddle. It's for a free site and an ideal gas at 1 Torr, and holds while adsorbed molecules mostly desorb again. None is given where they would mostly fill the site.", "rates": [{"celsius": 400, "log10_per_second": {"r²SCAN+rVV10": 3.5, "HSE06-D3(BJ)": null, "rev-vdW-DF2": null, "RPBE": -0.4}}, {"celsius": 600, "log10_per_second": {"r²SCAN+rVV10": 3.1, "HSE06-D3(BJ)": 4.3, "rev-vdW-DF2": 4.1, "RPBE": 0.1}, "spread_in_decades": 1.2}, {"celsius": 800, "log10_per_second": {"r²SCAN+rVV10": 2.9, "HSE06-D3(BJ)": 3.8, "rev-vdW-DF2": 3.7, "RPBE": 0.4}, "spread_in_decades": 0.9}, {"celsius": 1000, "log10_per_second": {"r²SCAN+rVV10": 2.7, "HSE06-D3(BJ)": 3.6, "rev-vdW-DF2": 3.4, "RPBE": 0.7}, "spread_in_decades": 0.9}]}, {"of": "From the path's start over the saddle. The molecule can desorb instead, so this doesn't rank gases by how readily they react.", "rates": [{"celsius": 400, "log10_per_second": {"r²SCAN+rVV10": 11.5, "HSE06-D3(BJ)": null, "rev-vdW-DF2": 11.1, "RPBE": null}}, {"celsius": 600, "log10_per_second": {"r²SCAN+rVV10": 11.6, "HSE06-D3(BJ)": null, "rev-vdW-DF2": 11.3, "RPBE": null}}, {"celsius": 800, "log10_per_second": {"r²SCAN+rVV10": 11.7, "HSE06-D3(BJ)": null, "rev-vdW-DF2": 11.4, "RPBE": null}}, {"celsius": 1000, "log10_per_second": {"r²SCAN+rVV10": 11.7, "HSE06-D3(BJ)": null, "rev-vdW-DF2": 11.5, "RPBE": null}}]}, {"of": "Backwards from the path's end over the saddle.", "rates": [{"celsius": 400, "log10_per_second": {"r²SCAN+rVV10": -2.1, "HSE06-D3(BJ)": -2.1, "rev-vdW-DF2": -0.5, "RPBE": -1.0}, "spread_in_decades": 1.6}, {"celsius": 600, "log10_per_second": {"r²SCAN+rVV10": 1.3, "HSE06-D3(BJ)": 1.3, "rev-vdW-DF2": 2.5, "RPBE": 2.1}, "spread_in_decades": 1.2}, {"celsius": 800, "log10_per_second": {"r²SCAN+rVV10": 3.4, "HSE06-D3(BJ)": 3.4, "rev-vdW-DF2": 4.4, "RPBE": 4.1}, "spread_in_decades": 1.0}, {"celsius": 1000, "log10_per_second": {"r²SCAN+rVV10": 4.9, "HSE06-D3(BJ)": 4.8, "rev-vdW-DF2": 5.7, "RPBE": 5.4}, "spread_in_decades": 0.9}]}]}, "states": {"about": "All of these are r²SCAN+rVV10's, unless a key names another method. An atom's number is its place in the cell, and a bonded neighbour is any atom within about 1.3 times the sum of the covalent radii, which at a saddle can be a mere contact. Energies count from the surface before the step, with any arriving gas far away. An imaginary wavenumber is from DFT's curvature along a direction that the optimiser's model gave, so its size is a lower limit. Stiff vibrations are the harmonic ones above 1300 cm⁻¹, of the atoms around the reacting bonds alone. Bader's charges are left out where their basins were doubtful, and on a slab with covalent bonds between like atoms, where their signs can mislead. Löwdin's are on another scale, and are too positive by the electrons that their orbitals miss, as their mean shows. Atoms' moments are Hirshfeld's. A slab's gap and edges are those of the whole thin slab at its k-points, surface states and underside included, so they aren't the material's own. Those points omit Γ, so they can overstate even the slab's gap, and serve only to compare states. Where a molecule has no bound empty level, its LUMO is a state of its box. The dipole is the whole cell's, and is positive where its positive end is on top.", "in_order": [{"state": "the surface before the step", "is": "a minimum", "bonded_neighbours_Å": {"Si23": "Si55 2.37, Si54 2.38, Si27 2.51", "Ge24": "Si55 2.44, Si56 2.44, Si28 2.58"}, "loewdin_charges_e": {"Si23": 0.04, "Ge24": -0.03, "mean of all atoms": 0.04}, "moments_muB": {"cell": 0.0, "Si23": -0.58, "Ge24": 0.53}, "gap_eV": {"r²SCAN+rVV10": 1.03, "HSE06-D3(BJ)": 1.36}, "band_edges_from_the_vacuum_eV": {"r²SCAN+rVV10": {"highest_filled": -5.07, "lowest_empty": -4.04}, "HSE06-D3(BJ)": {"highest_filled": -5.24, "lowest_empty": -3.88}}, "dipole_e_Å": 0.46}, {"state": "the arriving gas", "is": "a molecule of SiH₂Cl₂", "lengths_Å": {"Si295–Cl296": 2.04}, "stiff_vibrations_per_cm": [2268, 2280], "bonded_neighbours_Å": {"Si295": "H298 1.47, H299 1.47, Cl296 2.04, Cl297 2.04", "Cl296": "Si295 2.04"}, "loewdin_charges_e": {"Si295": 0.97, "Cl296": -0.24, "mean of all atoms": 0.07}, "homo_lumo_gap_eV": {"r²SCAN+rVV10": 7.38, "HSE06-D3(BJ)": 8.03}}, {"state": "the path's start", "is": "a minimum", "energy_eV": -0.44, "lengths_Å": {"Si295–Ge24": 3.58, "Cl296–Si23": 2.58, "Si295–Cl296": 2.11}, "stiff_vibrations_per_cm": [2275, 2326], "bonded_neighbours_Å": {"Si23": "Si55 2.35, Si54 2.37, Si27 2.50, Cl296 2.58", "Ge24": "Si55 2.49, Si56 2.51, Si28 2.66", "Si295": "H299 1.46, H298 1.47, Cl297 2.04, Cl296 2.11", "Cl296": "Si295 2.11, Si23 2.58"}, "loewdin_charges_e": {"Si23": 0.25, "Ge24": -0.24, "Si295": 0.92, "Cl296": -0.12, "mean of all atoms": 0.04}, "gap_eV": {"r²SCAN+rVV10": 1.16, "HSE06-D3(BJ)": 1.52}, "dipole_e_Å": 0.63}, {"state": "the saddle", "is": "a saddle", "energy_eV": -0.37, "lengths_Å": {"Si295–Ge24": 2.9, "Cl296–Si23": 2.41, "Si295–Cl296": 2.19}, "angles_deg": {"Cl296–Si295–Ge24": 90, "Si295–Cl296–Si23": 115}, "imaginary_wavenumber_per_cm": 57, "stiff_vibrations_per_cm": [2207, 2298], "bonded_neighbours_Å": {"Si23": "Si55 2.35, Si54 2.39, Si27 2.50, Cl296 2.41", "Ge24": "Si55 2.47, Si56 2.51, Si28 2.62, Si295 2.90", "Si295": "H299 1.47, H298 1.47, Cl297 2.10, Cl296 2.19, Ge24 2.90", "Cl296": "Si295 2.19, Si23 2.41"}, "loewdin_charges_e": {"Si23": 0.27, "Ge24": -0.21, "Si295": 0.84, "Cl296": -0.09, "mean of all atoms": 0.04}, "gap_eV": {"r²SCAN+rVV10": 1.3, "HSE06-D3(BJ)": 1.69}, "dipole_e_Å": 0.41}, {"state": "the path's end", "is": "a minimum", "energy_eV": -2.34, "lengths_Å": {"Si295–Ge24": 2.37, "Cl296–Si23": 2.09, "Si295–Cl296": 3.85}, "stiff_vibrations_per_cm": [2207, 2230], "bonded_neighbours_Å": {"Si23": "Cl296 2.09, Si55 2.38, Si54 2.39, Si27 2.51", "Ge24": "Si295 2.37, Si55 2.43, Si56 2.45, Si28 2.55", "Si295": "H299 1.48, H298 1.48, Cl297 2.06, Ge24 2.37", "Cl296": "Si23 2.09"}, "loewdin_charges_e": {"Si23": 0.38, "Ge24": -0.09, "Si295": 0.66, "Cl296": -0.24, "mean of all atoms": 0.04}, "gap_eV": {"r²SCAN+rVV10": 1.42, "HSE06-D3(BJ)": 1.85}, "dipole_e_Å": 0.3}]}, "structures": {"about": "Positions in Å of the reacting groups and the atoms that hold them, with the vacuum along +z. The slab is periodic in its plane, so two bonded atoms may be printed a cell apart. The minima and saddles are r²SCAN+rVV10's.", "the path's start": "Si23 7.77 10.71 13.41; Ge24 11.51 10.50 14.14; Si27 7.76 13.20 13.53; Si28 11.47 13.11 13.62; Si54 5.73 9.85 12.55; Si55 9.75 9.82 12.51; Si56 13.39 9.88 12.60; Si295 9.39 8.53 16.25; Cl296 7.93 10.02 15.89; Cl297 8.51 7.18 17.49; H298 9.67 7.90 14.95; H299 10.50 9.19 16.96", "the saddle": "Si23 7.80 10.69 13.47; Ge24 11.43 10.54 14.05; Si27 7.76 13.19 13.54; Si28 11.46 13.12 13.61; Si54 5.75 9.84 12.58; Si55 9.72 9.85 12.42; Si56 13.38 9.87 12.62; Si295 10.11 8.82 15.97; Cl296 8.26 9.98 15.72; Cl297 9.29 7.36 17.23; H298 10.38 7.99 14.78; H299 10.97 9.54 16.91", "the path's end": "Si23 7.69 10.64 13.71; Ge24 11.51 10.64 13.79; Si27 7.75 13.15 13.57; Si28 11.47 13.18 13.55; Si54 5.75 9.87 12.54; Si55 9.59 9.84 12.52; Si56 13.47 9.87 12.56; Si295 11.50 10.09 16.09; Cl296 7.69 9.92 15.67; Cl297 11.11 8.08 16.36; H298 12.84 10.37 16.67; H299 10.49 10.87 16.82"}, "notes_on_the_results": {"doubts": ["One of the potential's lowest adsorbed complexes reacted as DFT relaxed it, by this step or another, so there may be a way with no barrier, or a deeper well before the saddle."]}, "run_times": ["relaxations with the learned potential PET-MAD and D3(BJ) (294 atoms): 78 s on 8 vCPUs (Intel Xeon).", "r²SCAN+rVV10 relaxation in our DFT code, with the learned potential PET-MAD choosing the steps, 7 runs (294 atoms): 326 to 1,632 s each on 16 vCPUs (AMD EPYC, Intel Xeon).", "a run of our DFT code that needed more memory, 9 runs (294 to 299 atoms): 150 to 602 s each on 16 vCPUs (AMD EPYC).", "r²SCAN+rVV10 single point in our DFT code, with a search for lower electronic states, 13 runs (294 to 299 atoms): 224 to 1,033 s each on 32 vCPUs (AMD EPYC, Intel Xeon).", "search for the step's paths with the learned potential PET-MAD and D3(BJ) (299 atoms): 5,810 s on 16 vCPUs (AMD EPYC).", "r²SCAN+rVV10 relaxation of a molecule in our DFT code, with the learned potential PET-MAD choosing the steps (5 atoms): 17 s on 8 vCPUs (AMD EPYC).", "r²SCAN+rVV10 single point of a molecule in our DFT code, with a search for lower electronic states (5 atoms): 21 s on 8 vCPUs (AMD EPYC).", "r²SCAN+rVV10 search for saddles and their ends in our DFT code, with the learned potential PET-MAD choosing the steps (299 atoms): 12,374 s on 32 vCPUs (Intel Xeon).", "r²SCAN+rVV10 relaxation in our DFT code, with the learned potential PET-MAD choosing the steps, 3 runs (299 atoms): 403 to 897 s each on 32 vCPUs (AMD EPYC).", "rev-vdW-DF2 single point of a molecule in our DFT code, with a search for lower electronic states (5 atoms): 11 s on 8 vCPUs (AMD EPYC).", "RPBE single point of a molecule in our DFT code, with a search for lower electronic states (5 atoms): 7 s on 8 vCPUs (AMD EPYC).", "HSE06-D3(BJ) single point of a molecule in our DFT code, with a search for lower electronic states (5 atoms): 16 s on 8 vCPUs (AMD EPYC).", "rev-vdW-DF2 single point in our DFT code, with a search for lower electronic states (294 atoms): 429 s on 32 vCPUs (Intel Xeon).", "RPBE single point in our DFT code, with a search for lower electronic states (294 atoms): 931 s on 16 vCPUs (AMD EPYC).", "HSE06-D3(BJ) single point in our DFT code, with a search for lower electronic states (294 atoms): 44 s on one H200.", "rev-vdW-DF2 single points on 3 structures in our DFT code, with a search for lower electronic states (299 atoms): 633 s on 32 vCPUs (AMD EPYC).", "RPBE single points on 3 structures in our DFT code, with a search for lower electronic states (299 atoms): 576 s on 16 vCPUs (AMD EPYC).", "HSE06-D3(BJ) single points on 3 structures in our DFT code, with a search for lower electronic states (299 atoms): 149 s on one H200.", "r²SCAN+rVV10 force constants by finite differences in our DFT code, 4 runs (294 to 299 atoms): 3,625 to 7,371 s each on 16 vCPUs (AMD EPYC, Intel Xeon).", "r²SCAN+rVV10 force constants by finite differences in our DFT code (5 atoms): 58 s on 8 vCPUs (AMD EPYC)."]}